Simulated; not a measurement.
{"formula": "Ni8Ge2P", "space_group": "Immm", "property": "optical response and colour of a metal", "method": {"name": "r²SCAN", "program": "dft", "known_error": "In our tests on 21 metals, its reflectance near 633 nm missed the measured one by 4 percentage points in the median, but by 19 to 28 in copper, TiN and AuAl₂, and in an earlier test by 38 in VN."}, "notes": ["The spectrum is that of independent particles, without local fields or spin–orbit coupling. The free electrons' damping isn't calculated, but taken as 0.1 eV. The transitions between bands are smeared by 0.1 eV, and their lifetimes, which would smooth peaks and dips, are left out.", "A reflectance is a flat surface's at normal incidence, and the colour is that of its mirror reflection in daylight. They and ε are means over polarisations. The film is free-standing and has that mean ε, and the sunlight is AM1.5G. The sphere is far smaller than the wavelength, and a value for a range is a mean over photon energy.", "The lowest plasmon is taken as the first energy at which ε₁ rises through zero with an ε₂ under 2, or under 5 if that zero is sharp. The strongest peak of energy loss can lie far higher. Over 8 eV ε₁ often grazes zero, so the plasmon can be many eV wide, and another zero could have counted. Its energy hasn't been tested against measurement."], "caution": "The crystal's structure or ground state is in some doubt; see the notes after the results.", "values": {"unscreened_plasma_energy_of_free_electrons_eV": 3.91, "least_unscreened_plasma_energy_over_polarisations_eV": 3.31, "polarisation_of_plasmon_and_onset": "along a", "lowest_plasmon_eV": 18.68, "interband_onset_eV": null, "reflectance_percent": {"450 nm": 46, "550 nm": 56, "633 nm": 60, "650 nm": 61}, "permittivity_at_633_nm": {"ε1": -6.6, "ε2": 17}, "interband_ε2": {"0.5 eV": 65, "0.75 eV": 58, "1 eV": 38, "1.25 eV": 32, "1.5 eV": 27, "2 eV": 16, "3 eV": 8.1, "5 eV": 8.2}, "plasmonic_quality_−ε1/ε2_at_633_nm": 0.39, "colour_CIELAB": {"L*": 79, "a*": 0, "b*": 9, "C*": 9}, "sunlight_absorbed_by_an_opaque_piece_percent": 39, "daylight_through_a_10_nm_film_percent": 30, "width_of_hyperbolic_range_eV": 0.0, "absorption_of_a_small_sphere_in_water_um2_per_um3": {"400 to 700 nm": 22, "700 to 1350 nm": 4.9}, "mean_interband_ε2_from_800_to_2500_nm": 42}, "structure": {"cell": {"a": 3.991, "b": 5.107, "c": 12.155}, "sites": [["Ni", "4g", 0, 0.2445, 0], ["Ni", "4i", 0, 0, 0.186], ["Ni", "8l", 0, 0.2443, 0.3611], ["Ge", "4j", 0.5, 0, 0.3206], ["P", "2b", 0, 0.5, 0.5]], "relaxed_in": "r²SCAN", "starting_structure": "a calculated one from the Alexandria database"}, "ground_state": {"method": "r²SCAN", "program": "dft", "energy_above_hull_meV_per_atom": 59, "magnetic_order": "none"}, "notes_on_the_results": {"notes": ["The free electrons' plasma energy is 3.91 eV (4.9 along a, 3.3 along b and 3.3 along c). The plasmon is given for light polarised along a, where the crystal conducts best. That polarisation's ε₁ first rises through zero at 2.83 eV, but with an ε₂ of 8.5 that is too damped to count as a plasmon. The lowest zero that is sharp, or has little loss, is the plasmon at 18.68 eV.", "For light polarised along a, the ε₂ of the transitions between bands is already over 1 at 0.3 eV, the lowest energy that is looked at, so no onset is given. A clear window, in which it stays under 1 just above the plasmon, is looked for only where the plasmon lies under 5 eV.", "At 633 nm, depending on the polarisation, it reflects 59% along a, 63% along b and 59% along c, a contrast of 4 points.", "The absorption of a small sphere of it in water has no strong, clear peak between 0.5 and 5 eV, but rises to 49 μm² per μm³ by 5 eV. The sphere's plasmon needs ε₁ near −3.5 and a small ε₂.", "From 2.83 eV to 3.23 eV, ε₁ is negative for one polarisation and positive for another, and that is the widest of several such stretches. But to count as hyperbolic it has to be larger in size than ε₂ in both, and no such range is 0.05 eV wide. Within that stretch it comes nearest at 3.08 eV, where ε is 1.4 + 8.4i along a, 0.28 + 7.5i along b and −1.4 + 8.1i along c.", "The remaining notes are on the crystal's structure and ground state.", "The crystal's relaxation moved far from the starting structure.", "The crystal's relaxation began in space group C2/m with 11 atoms in the primitive cell, and ended within 0.03 Å of the higher symmetry of space group Immm."]}, "run_times": {"this_property": ["r²SCAN single point with independent-particle optics (11 atoms, 480 k-points, 240-point k-mesh for the optics, 172 bands, k·p interpolation between the k-points): 58 s on 16 vCPUs (Intel Xeon)."]}}